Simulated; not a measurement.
{"material": "amorphous SiO₂/largely crystalline HfO₂ with an oxide layer of 50% Na and 50% Nb", "family": "dipole layers between amorphous silica and largely crystalline hafnia", "design": {"dopant": "Na", "codopant": "Nb", "share": 50}, "added_cations_1e14_per_cm2": {"Na": 3.63, "Nb": 3.63}, "method": "Learned potentials made this structure. NEP89 quenched the two films, and PET-MAD relaxed them, and then, with every mass set to 25 u, melted the middle of the stack at 5000 K, held it at 3200 K for 4.5 ps, cooled it to 1400 K in 9 ps and then to 100 K, and relaxed it. r²SCAN at 500 eV (PAW, Γ point, dipole correction) then relaxed it for up to 12 steps, towards 0.12 eV/Å. Atoms tagged 0 stayed where the potentials put them, and those tagged 2 moved as one body. The undoped stacks' and crystalline oxides' values were calculated beforehand in the DFT code, with the same PAW files. A threshold shift is the vacuum step of a blank, which is the same stack with a layer of HfO₂, less this stack's.", "check_against_measurements": "This method missed its check: for six elements, differences between mean shifts were 0.32 V off, where 0.25 was allowed and predicting no change gives 0.44. That supports a large change's direction, and not its size. The other quantities are unchecked. No measured shift was compared for Na. No measured shift was compared for Nb.", "limits": "There is no silicon channel, gate metal or fixed charge, and the layer was put at the interface by hand. The potentials have no explicit long-range electrostatics. PET-MAD's energies favour large dipoles more than r²SCAN's do, so it probably exaggerates differences between layers. The slab's free faces can set its gap. The melt's height is fixed by an assumed volume for each oxide, which the added thickness mostly repeats.", "note": "This is one small glass. Its step scatters from glass to glass by 0.6 to 1.2 V, depending on the layer, so only the mean of many is a prediction. A state's shares are as the DFT code divides it among the atoms, and another division would give other shares.", "zero_of_the_shifts": "The blank only adds HfO₂ to HfO₂, which should shift nothing, yet its vacuum step lies 0.26 ± 0.05 V from that of the stack with no layer, for an unknown cause. So the zero of these shifts is unsure by about that much, and those from the blank were mostly more negative than the measured ones.", "threshold_shift_of_all_cells_V": {"mean": -1.181, "standard_error": 0.086, "cells": 126, "mean_from_the_stack_with_no_layer": -0.92}, "r2SCAN": {"vacuum_step_hafnia_less_silica_eV": -0.739, "slab_gap_eV": 3.169, "highest_filled_state_shares": {"O": 0.94, "Si": 0.05, "Hf": 0.0, "Na": 0.01, "Nb": 0.0}, "lowest_empty_state_shares": {"O": 0.31, "Si": 0.01, "Hf": 0.04, "Na": 0.0, "Nb": 0.65}, "threshold_shift_V": -1.264, "largest_force_left_eV_per_angstrom": 0.084, "dopants": {"Na": {"effective_coordination_number": 4.4, "oxygen_bond_angstrom": 2.417, "share_of_its_oxygens_on_Si": 0.71, "share_of_its_oxygens_on_Hf": 0.41}, "Nb": {"effective_coordination_number": 5.28, "oxygen_bond_angstrom": 1.957, "share_of_its_oxygens_on_Si": 0.27, "share_of_its_oxygens_on_Hf": 0.73}}, "Si_O_Si_bridges": 41, "oxygens_on_one_Si": 14, "O_O_bonds": 0}, "structure_from_the_learned_potentials": {"cell_angstrom": [10.5, 10.5, 30.0], "elements": "O O Si O Si Si Si O O O O Si O O O O O O O Si O Si O Si O Si Si O O Si O Si O O O O O Si O O Si O Si Si O O Si O O O O Si Si O O O Si O Si O O O O O O O O Si O Si Si O Hf O O Hf O Hf O O Hf O Hf O O O O O Hf Hf O O Hf O O O O Hf O O Hf O O O O O O O Hf Hf O O O O Hf O Hf O Hf Hf O O Hf Hf Hf O O Hf O O Hf O Hf O O O O Hf O Hf O O O O O O Na Nb O Na O Nb O O O Na Nb O Na Nb O O O O", "tags": "01110001101101101001010101101101101111000100010111111011000110001001110122111111122221211221121121211211112212212122222112221121222221112211212111111111111111111111", "positions_angstrom": [[1.367, 3.552, 9.4], [1.001, 4.294, 11.864], [6.852, 4.836, 9.978], [4.706, 5.59, 13.672], [2.68, 0.043, 7.605], [1.785, 3.06, 7.903], [7.221, 2.867, 6.288], [4.564, 9.249, 13.666], [9.026, 8.816, 11.303], [1.906, 1.447, 7.836], [6.469, 9.293, 11.762], [3.982, 6.779, 16.913], [5.672, 4.278, 8.992], [8.878, 1.645, 15.762], [4.816, 8.101, 16.368], [3.459, 10.0, 8.951], [4.604, 3.107, 12.668], [0.466, 3.497, 6.978], [2.461, 7.602, 8.93], [1.824, 0.444, 16.004], [6.526, 1.433, 5.887], [0.126, 8.587, 11.145], [8.234, 2.994, 7.641], [7.753, 9.776, 10.918], [9.153, 5.465, 6.911], [5.41, 4.605, 12.702], [9.486, 1.526, 12.005], [6.089, 9.77, 7.121], [8.252, 0.768, 11.329], [4.899, 9.539, 12.124], [8.081, 5.749, 9.229], [1.235, 0.018, 13.253], [10.279, 0.718, 13.152], [5.876, 3.805, 6.501], [1.337, 9.999, 14.752], [0.42, 6.978, 11.263], [5.859, 5.305, 11.228], [1.323, 3.048, 10.867], [10.291, 7.312, 8.224], [7.688, 7.738, 7.699], [4.943, 3.433, 7.812], [8.44, 4.075, 20.776], [8.811, 6.591, 8.031], [9.366, 3.856, 6.758], [3.839, 0.305, 6.457], [3.956, 8.58, 11.117], [5.399, 0.698, 6.853], [2.809, 2.46, 10.994], [9.217, 5.409, 12.526], [0.151, 1.939, 10.963], [6.467, 6.623, 18.981], [0.298, 5.721, 12.3], [8.226, 4.122, 12.371], [5.242, 8.067, 8.911], [7.826, 3.813, 10.819], [1.295, 1.98, 16.08], [3.756, 8.474, 9.482], [8.5, 3.417, 5.369], [6.584, 8.789, 8.288], [2.402, 1.194, 13.083], [1.101, 6.105, 13.647], [1.533, 9.385, 7.308], [3.312, 3.668, 7.601], [7.314, 9.8, 9.337], [5.244, 0.082, 17.342], [0.505, 9.265, 9.701], [5.182, 1.82, 8.044], [8.15, 0.205, 15.76], [9.064, 2.831, 12.849], [3.684, 1.852, 12.195], [1.046, 8.33, 8.487], [1.159, 9.282, 12.211], [8.418, 9.648, 23.097], [4.92, 0.583, 24.624], [8.51, 9.347, 21.005], [1.522, 0.161, 19.237], [1.675, 5.114, 17.302], [4.905, 5.392, 19.29], [10.08, 1.235, 18.895], [4.868, 9.379, 21.018], [10.156, 2.67, 20.51], [10.165, 5.515, 22.815], [1.413, 4.396, 23.101], [3.168, 0.26, 22.812], [3.166, 5.507, 22.806], [1.336, 9.326, 20.855], [10.168, 0.265, 22.804], [8.212, 6.849, 17.177], [9.962, 2.903, 16.897], [6.668, 6.983, 24.197], [1.416, 0.582, 24.625], [2.881, 6.656, 15.712], [4.956, 0.178, 19.346], [1.413, 3.024, 24.575], [3.165, 4.214, 19.149], [8.52, 4.049, 17.479], [4.912, 3.025, 24.579], [9.27, 8.425, 16.958], [3.165, 2.981, 22.619], [6.626, 9.396, 19.247], [8.178, 5.535, 18.773], [8.415, 5.835, 24.631], [1.548, 6.777, 20.458], [1.346, 4.163, 20.95], [9.885, 8.989, 18.874], [1.416, 1.606, 20.751], [10.166, 8.238, 22.618], [6.666, 8.236, 22.614], [6.619, 7.924, 20.549], [10.167, 6.985, 24.203], [4.917, 5.834, 24.62], [4.957, 4.117, 21.001], [10.168, 2.989, 22.617], [8.371, 6.832, 20.588], [3.168, 6.98, 24.194], [3.167, 8.233, 22.61], [10.168, 1.732, 24.199], [6.668, 0.264, 22.807], [6.668, 1.73, 24.202], [3.175, 2.74, 20.544], [6.73, 1.462, 19.085], [8.418, 0.582, 24.625], [1.417, 9.647, 23.096], [3.167, 1.73, 24.203], [10.125, 7.818, 20.501], [10.183, 6.194, 18.998], [8.416, 8.277, 24.57], [3.189, 8.051, 20.46], [4.916, 8.275, 24.568], [8.419, 3.024, 24.573], [4.916, 4.392, 23.1], [6.668, 5.511, 22.809], [8.417, 4.399, 23.102], [3.246, 9.484, 19.095], [8.385, 1.608, 20.842], [4.782, 6.826, 20.771], [1.419, 8.275, 24.569], [4.918, 9.646, 23.096], [3.168, 1.452, 18.918], [8.341, 0.102, 19.378], [1.419, 5.834, 24.626], [1.325, 10.156, 17.295], [6.662, 2.985, 22.622], [4.844, 5.422, 17.103], [0.248, 7.38, 16.122], [6.639, 0.176, 15.102], [3.288, 3.085, 17.07], [1.094, 5.901, 15.621], [10.486, 4.333, 15.516], [0.677, 2.86, 14.011], [6.507, 4.079, 19.084], [1.363, 5.226, 19.181], [3.434, 0.527, 15.666], [4.97, 1.682, 20.769], [8.155, 10.22, 17.338], [3.332, 7.254, 13.495], [4.98, 9.9, 15.703], [8.928, 9.391, 15.21], [6.541, 5.442, 15.523], [6.724, 2.798, 20.472], [4.605, 0.609, 11.773], [6.931, 4.255, 13.319], [3.427, 6.898, 18.497], [0.272, 3.63, 18.792]]}, "structure_after_r2SCAN": {"cell_angstrom": [10.5, 10.5, 30.0], "elements": "O O Si O Si Si Si O O O O Si O O O O O O O Si O Si O Si O Si Si O O Si O Si O O O O O Si O O Si O Si Si O O Si O O O O Si Si O O O Si O Si O O O O O O O O Si O Si Si O Hf O O Hf O Hf O O Hf O Hf O O O O O Hf Hf O O Hf O O O O Hf O O Hf O O O O O O O Hf Hf O O O O Hf O Hf O Hf Hf O O Hf Hf Hf O O Hf O O Hf O Hf O O O O Hf O Hf O O O O O O Na Nb O Na O Nb O O O Na Nb O Na Nb O O O O", "tags": "01110001101101101001010101101101101111000100010111111011000110001001110122111111122221211221121121211211112212212122222112221121222221112211212111111111111111111111", "positions_angstrom": [[1.367, 3.552, 9.4], [1.02, 4.299, 11.862], [6.854, 4.835, 9.98], [4.68, 5.515, 13.68], [2.68, 0.043, 7.605], [1.785, 3.06, 7.903], [7.221, 2.867, 6.288], [4.515, 9.237, 13.69], [9.017, 8.794, 11.288], [1.906, 1.447, 7.836], [6.459, 9.264, 11.779], [3.852, 6.592, 16.986], [5.672, 4.278, 8.992], [8.606, 1.815, 16.005], [4.544, 7.944, 16.323], [3.459, 10.0, 8.951], [4.605, 3.071, 12.618], [0.466, 3.497, 6.978], [2.461, 7.602, 8.93], [1.6, 0.366, 16.098], [6.526, 1.433, 5.887], [0.119, 8.57, 11.14], [8.234, 2.994, 7.641], [7.737, 9.755, 10.928], [9.153, 5.465, 6.911], [5.396, 4.574, 12.676], [9.475, 1.511, 12.014], [6.089, 9.77, 7.121], [8.243, 0.742, 11.348], [4.882, 9.507, 12.149], [8.081, 5.749, 9.229], [1.237, -0.022, 13.275], [10.309, 0.728, 13.146], [5.876, 3.805, 6.501], [1.268, 9.942, 14.773], [0.412, 6.96, 11.235], [5.857, 5.307, 11.221], [1.3, 3.041, 10.867], [10.291, 7.312, 8.224], [7.688, 7.738, 7.699], [4.943, 3.433, 7.812], [8.175, 3.819, 21.078], [8.811, 6.591, 8.031], [9.366, 3.856, 6.758], [3.839, 0.305, 6.457], [3.954, 8.569, 11.112], [5.399, 0.698, 6.853], [2.756, 2.386, 11.011], [9.206, 5.388, 12.47], [0.103, 1.961, 10.945], [6.158, 6.618, 18.98], [0.289, 5.718, 12.294], [8.22, 4.1, 12.359], [5.242, 8.067, 8.911], [7.814, 3.793, 10.804], [1.071, 1.904, 16.144], [3.756, 8.474, 9.482], [8.5, 3.417, 5.369], [6.584, 8.789, 8.288], [2.434, 1.135, 13.132], [1.042, 6.149, 13.651], [1.533, 9.385, 7.308], [3.312, 3.668, 7.601], [7.314, 9.8, 9.337], [5.056, -0.183, 17.512], [0.505, 9.265, 9.701], [5.182, 1.82, 8.044], [7.989, 0.32, 15.975], [9.031, 2.804, 12.859], [3.676, 1.804, 12.192], [1.046, 8.33, 8.487], [1.142, 9.261, 12.214], [8.161, 9.41, 23.243], [4.663, 0.345, 24.77], [8.281, 9.125, 21.132], [1.194, -0.058, 19.425], [1.1, 4.801, 17.326], [4.718, 5.224, 19.362], [9.856, 0.986, 19.247], [4.594, 9.163, 21.147], [9.877, 2.446, 20.693], [9.909, 5.278, 22.962], [1.157, 4.158, 23.247], [2.911, 0.022, 22.959], [2.91, 5.269, 22.952], [1.115, 9.096, 21.054], [9.911, 0.027, 22.951], [8.179, 7.244, 17.389], [9.802, 3.194, 16.83], [6.411, 6.745, 24.344], [1.159, 0.344, 24.772], [2.736, 6.276, 15.825], [4.661, 0.012, 19.516], [1.157, 2.786, 24.721], [2.885, 4.094, 19.24], [8.32, 4.406, 17.177], [4.656, 2.787, 24.725], [9.436, 8.675, 17.05], [2.909, 2.743, 22.765], [6.373, 9.302, 19.436], [7.95, 5.719, 18.644], [8.158, 5.597, 24.778], [1.342, 6.537, 20.544], [1.045, 3.952, 21.039], [9.886, 8.924, 19.08], [1.213, 1.398, 20.909], [9.91, 8.0, 22.764], [6.41, 7.998, 22.76], [6.36, 7.767, 20.665], [9.911, 6.748, 24.349], [4.66, 5.596, 24.766], [4.73, 3.913, 21.073], [9.911, 2.751, 22.764], [8.101, 6.665, 20.61], [2.911, 6.742, 24.34], [2.91, 7.995, 22.756], [9.912, 1.494, 24.345], [6.412, 0.026, 22.953], [6.411, 1.492, 24.349], [2.94, 2.545, 20.649], [6.461, 1.385, 19.228], [8.162, 0.344, 24.771], [1.16, 9.409, 23.242], [2.911, 1.492, 24.349], [9.895, 7.651, 20.642], [9.964, 6.103, 19.12], [8.16, 8.039, 24.717], [2.947, 7.844, 20.592], [4.66, 8.037, 24.714], [8.162, 2.786, 24.719], [4.66, 4.154, 23.246], [6.411, 5.273, 22.955], [8.161, 4.161, 23.249], [2.951, 9.3, 19.236], [8.075, 1.407, 21.044], [4.548, 6.61, 20.867], [1.163, 8.038, 24.715], [4.662, 9.408, 23.243], [2.904, 1.29, 19.016], [8.058, -0.018, 19.576], [1.162, 5.596, 24.773], [0.959, 10.037, 17.33], [6.405, 2.747, 22.768], [4.741, 5.246, 17.175], [0.124, 7.326, 16.115], [6.47, 0.159, 15.334], [3.033, 2.903, 17.177], [0.91, 5.815, 15.615], [10.306, 4.298, 15.202], [0.765, 2.771, 13.997], [6.432, 4.059, 19.226], [1.039, 4.987, 19.316], [3.241, 0.426, 15.898], [4.685, 1.477, 20.93], [8.044, 10.256, 17.524], [3.337, 7.201, 13.694], [4.812, 9.804, 15.835], [8.942, 9.664, 15.356], [6.42, 5.064, 15.536], [6.505, 2.709, 20.618], [4.603, 0.573, 11.76], [6.914, 4.222, 13.292], [3.24, 6.727, 18.521], [-0.235, 3.487, 18.936]]}, "run_times": ["melt and quench of 2 cells with the learned potential PET-MAD, 64 runs (164 atoms): 2,143 to 8,063 s each on 4 vCPUs (AMD EPYC, Intel Xeon).", "r²SCAN relaxation, 127 runs (164 atoms): 98 to 1,112 s each on 16 vCPUs (AMD EPYC, Intel Xeon).", "HSE06 single point, 3 runs (164 atoms): 463 to 929 s each on 16 vCPUs (AMD EPYC, Intel Xeon)."]}